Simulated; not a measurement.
{"formula": "AlF3", "space_group": "R-3c", "property": "point defect", "of": {"defect": "interstitial H"}, "method": {"name": "HSE06 supercell at one k-point, with the atoms relaxed from where r²SCAN left them after a search in PBEsol, and corrected for its size, with r²SCAN's changes of energy in a larger supercell of 152 atoms", "program": "VASP 6.6.1, with our DFT code for the band gap and the permittivities, and pydefect 0.10.1 for the correction", "known_error": "Hydrogen's levels were 0.09 eV from measured ones on average in eight semiconductors, though in wide gaps it came out deep where a shallow state is also seen; those tests had no larger supercell and no relaxation in the hybrid."}, "notes": ["Charges from +1 to −1 were calculated, in a supercell of 64 atoms whose images lie 9.8 Å apart. There, at one mean-value k-point, away from Γ, VASP relaxed eleven defect structures with PBEsol, and then, with r²SCAN, the best at each charge that the defect held. A relaxation stops, often at its first step in the second functional, once it is predicted to gain under 4 meV more in the first or 8 meV in the second, and that gain is counted. One that runs out of steps may have up to 50 meV left. The size correction (after Kumagai and Oba) uses a static permittivity of 4.7 to 4.9 by axis.", "Only the nearest neighbours are listed, so longer bonds may be left out.", "The remaining notes are on the crystal's structure and ground state.", "The gap of a halide in r²SCAN is typically 25 to 35% too narrow, by our tests."], "caution": "Some of these results are doubtful; see the notes after them.", "structure": {"cell": {"a": 4.884, "c": 12.482}, "sites": [["Al", "6b", 0, 0, 0], ["F", "18e", 0.4136, 0, 0.25]], "relaxed_in": "r²SCAN", "starting_structure": "a measured one from the Crystallography Open Database"}, "values": {"host_band_gap_eV": 10.52, "stable_charges": [1, 0, -1], "transition_levels": [{"charges": "+1/0", "above_valence_band_eV": 6.86, "below_conduction_band_eV": 3.66}, {"charges": "0/-1", "above_valence_band_eV": 7.86, "below_conduction_band_eV": 2.67}], "capture_of_a_carrier": {"charge_before": 0, "captures": "hole", "zero_phonon_line_eV": 6.86, "relaxation_energy_eV": 5.22, "mean_phonon_energy_meV": null, "huang_rhys_factor": null, "classical_barrier_to_nonradiative_capture_eV": null, "emission_peak_if_radiative_eV": 1.65, "emission_width_at_300_K_eV": 1.29}}, "ground_state": {"method": "r²SCAN", "program": "our DFT code", "energy_above_hull_meV_per_atom": 0, "magnetic_order": "none"}, "notes_on_the_results": {"notes": ["VASP then relaxed the perfect cell and three of the defect's structures in HSE06, on the same lattice. The perfect cell's atoms moved by up to 0.01 Å, which gained 0.01 eV, and the defect's structures were given the same moves beforehand. The valence-band top is the perfect cell's highest level, moved by r²SCAN's step from its k-point to the true top. The gap of 10.52 eV is HSE06's by our DFT code on r²SCAN's structure, plus the 0.01 eV by which relaxing widened it at the cell's k-point.", "With r²SCAN, VASP also relaxed the states that are stable or nearly so in a larger supercell, of 152 atoms whose images lie 12.5 Å apart, and corrected them likewise. That changed their energies by +0.02 eV at +1, −0.01 eV at 0 and +0.01 eV at −1. HSE06 wasn't run in that cell, and its energies at those charges are given the same changes.", "As the Fermi level rises through the gap, the defect's charge goes from +1 to 0, then −1. (+1/0) lies 6.86 eV above the valence-band top and 3.66 eV below the conduction-band bottom. (0/−1) lies 7.86 eV above the valence-band top and 2.67 eV below the conduction-band bottom.", "Counting from the valence-band top, the study from r²SCAN's energies, in HSE06's gap of 10.51 eV on r²SCAN's structure, has (+1/0) at 6.64 eV; (0/−1) at 8.02 eV.", "At a charge of +1, it has 2 F at 1.12 to 1.18 Å. At a charge of 0, with one unpaired electron and 79% of the atoms' spin on one H, it has 9 F at 2.13 to 2.56 Å. At a charge of −1, it has 2 Al at 1.70 Å and 1 F at 2.07 Å, and one F atom has moved 0.9 Å away from it.", "The defect's own relaxation in HSE06 gained 0.01 eV at +1, 0.00 eV at 0 and 0.01 eV at −1.", "From H₂ gas at 1000 K and 1 bar, whatever else that would form, H⁺ costs −3.27 eV with the Fermi level at the valence-band top.", "At a charge of 0 the defect can capture a hole from the valence-band top, which frees 6.86 eV. The atoms then rearrange, by 3.8 amu^½ Å in mass-weighted distance, and give 5.22 eV to phonons, so the emission peaks at 1.65 eV. Of that relaxation, 0.73 eV is the correction for the cell's size, mostly for the ions' polarisation beyond it. The motion and its forces are only those within the cell. An atom moves by 1.5 Å or more, so that distance is too long if a like site lies nearer. By the forces that set off that motion, the phonons' mean energy is 29 meV, and so the Huang–Rhys factor is 178. That makes the band 0.92 eV wide at half its height in the cold, and 1.29 eV at 300 K. The two states' parabolas cross 0.13 eV up, which is the classical barrier to capture without light. Any error in HSE06's gap passes into these energies. One pair of parabolas doesn't describe so long a move, so the phonons' energy, the Huang–Rhys factor and the barrier can't be trusted. In our one test, HSE06 put the emission of C in GaN 0.6 eV too low.", "HSE06 often makes so wide a gap too narrow, by a few tenths of an eV or, in the widest, by over 2 eV, so levels may lie further from one edge or both than is given, and one just inside the true gap may be missed."]}, "run_times": {"this_property": ["Our DFT code, r²SCAN single point (8 atoms, 5×5×5 k-mesh): 4 s on 4 vCPUs (AMD EPYC).", "Our DFT code, HSE06 single point with band energies (8 atoms, 4×4×4 k-mesh, bands at 1 k-point): 8 s on 16 vCPUs (AMD EPYC).", "Our DFT code, r²SCAN single point with band energies (8 atoms, 6×6×6 k-mesh, bands at 4 k-points): 4 s on 4 vCPUs (AMD EPYC).", "Our DFT code, r²SCAN DFPT Γ-point phonons, permittivity and Born charges with their ground state (8 atoms, 5×5×5 k-mesh, 5×5×5 k-mesh for the density and further k-points of its own for the field's response): 8 s on 16 vCPUs (AMD EPYC).", "pydefect, finite-size charge corrections, 17 runs: 2 to 3 s each on 4 vCPUs, summing to 41 s.", "Its runs, timed or not, include those on the perfect crystal, and the semilocal search for the defect's structures."]}}